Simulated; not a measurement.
{"formula": "Fe2(O2)F5", "space_group": "Imma", "property": "magnetic ordering temperature, exchange couplings and magnons", "method": {"name": "r²SCAN+U (U = 2.5 eV on Fe) fit to collinear orders' energies, with a classical Monte Carlo", "program": "The DFT code and UppASD 6.0.2", "known_error": "On oxides and fluorides with a U it was mostly too low, and came within a quarter of the measured ordering temperature for 7 of 9 in our first test but only 1 of 11 in a second, where it gave 0.1 to 2 times the measured one, and it was far too high for a ferromagnetic iodide."}, "notes": ["These values belong to the calculated collinear order, which may well not be the real one, and another order would have others.", "The couplings are from the energies of collinear orders, with the relaxed crystal held. 22 runs were made, in cells of up to 36 atoms. The k-meshes have 45 to 96 points.", "The model leaves out anisotropy, which can hold a collinear order against a small gain.", "The Curie–Weiss temperature is much rougher than an ordering temperature, and can have the wrong sign where couplings compete.", "A coupling's neighbours are the number of such pairs that an atom of its first site has, on average.", "With a U the couplings and magnons may still be too strong. Classical spins order too low, which can hide that in the temperature.", "An element's sites are numbered as they come in the structure.", "The remaining notes are on the crystal's structure and ground state.", "In our tests on five chlorides and bromides, the gap in r²SCAN with a U was up to 1.5 eV too narrow. We have tested no fluoride, whose gap may be several eV too narrow.", "r²SCAN+U can choose the wrong magnetic order, or give one to a crystal that really has none."], "caution": "Some of these results are doubtful; see the notes after them.", "values": {"curie_temperature_K": null, "mean_field_temperature_K": null, "curie_weiss_temperature_K": -694, "model_keeps_the_order": false, "magnon_bandwidth_meV": null, "mean_spins_with_what_they_induce_μB": {"Fe1": 4.0, "Fe2": 5.0}, "chief_couplings": [{"pair": "Fe1–Fe2", "distance_Å": 3.64, "neighbours": 4, "spins": "opposed", "J_meV": -18.0}, {"pair": "Fe2–Fe2", "distance_Å": 3.77, "neighbours": 2, "spins": "parallel", "J_meV": -31.5}, {"pair": "Fe2–Fe2", "distance_Å": 5.51, "neighbours": 2, "spins": "parallel", "J_meV": 17.9}, {"pair": "Fe2–Fe2", "distance_Å": 6.67, "neighbours": 4, "spins": "parallel", "J_meV": 4.8}, {"pair": "Fe1–Fe1", "distance_Å": 5.51, "neighbours": 2, "spins": "parallel", "J_meV": -137.2}, {"pair": "Fe1–Fe1", "distance_Å": 7.29, "neighbours": 4, "spins": "parallel", "J_meV": 26.2}, {"pair": "Fe1–Fe1", "distance_Å": 7.29, "neighbours": 4, "spins": "parallel", "J_meV": -24.5}]}, "structure": {"cell": {"a": 7.536, "b": 11.192, "c": 5.508}, "sites": [["Fe", "4a", 0, 0, 0], ["Fe", "4c", 0.25, 0.25, 0.25], ["O", "8h", 0, 0.0345, 0.5872], ["F", "4e", 0, 0.25, 0.3627], ["F", "16j", 0.1804, 0.1254, 0.0262]], "relaxed_in": "r²SCAN+U (U = 2.5 eV on Fe)", "starting_structure": "a calculated one from the Alexandria database"}, "ground_state": {"method": "r²SCAN+U", "program": "dft", "energy_above_hull_meV_per_atom": 147, "magnetic_order": "ferrimagnetic"}, "notes_on_the_results": {"notes": ["Those differ slightly, which adds to the error of any difference between the runs, and can by itself fail a check.", "Some of its fitted couplings may be false, so none of these values can be relied on.", "They are fitted to E = −Σ J e·e over pairs of unit vectors, so a positive J favours parallel spins. There are 14 couplings, out to 7.3 Å, which take in those of longer bonds. Of the couplings, 7 are too small to tell from none, and taken as none. The fit misses the energies by 2.8 meV per spin, where those energies span 200 meV per spin. So large a misfit could hide weak couplings that matter, so the results are rough. One of the orders lies 130 meV per spin below the calculated order.", "All of one atom's couplings add up to: Fe1 −196, Fe2 +63.6 meV. In such a sum each counts as positive where it favours this order. In the model, parallel spins lie 72 meV per spin above this order, with the structure held.", "Cooled in UppASD, the model ends in a spiral or canted state, 170 meV per spin below this order. In that state the Fe1–Fe1 pairs at 5.51 Å that are parallel in this order have a mean cosine of −1.00, and the Fe1–Fe1 pairs at 7.29 Å that are parallel in this order have a mean cosine of 0.00.", "In a classical Monte Carlo (UppASD) the cooled state orders at 1240 K, against 1850 K in mean field. Since that state isn't the collinear order that was calculated, neither of its temperatures is given as a value. In a ferrimagnet the Curie–Weiss temperature describes only the susceptibility far above the transition, and says little about the transition itself.", "The fit has strong couplings of opposite signs at about 7.3 Å. They may stand in for a longer bond that it lacks, in which case its ordering temperature and magnons may be far off.", "With the same couplings, quantum spins that all had one S would have mean-field and Curie–Weiss temperatures (S + 1)/S times as large as these classical ones. But the model's moments differ in size, and if the real spins do too, no such factor holds.", "The remaining notes are on the crystal's structure and ground state.", "The crystal holds O₂ or O₃ units that are hardly reduced. They gain from oxygen's fitted energy without having reacted, so it looks more stable than it is."]}, "run_times": {"this_property": ["r²SCAN+U single point, 2 runs (18 atoms, 96 k-points, spin-polarised): 27 to 28 s each on 4 vCPUs (AMD EPYC).", "r²SCAN+U single point, 18 runs (spin-polarised): from 17 s (18 atoms, 96 k-points) to 79 s (36 atoms, 48 k-points) on 16 vCPUs (AMD EPYC), summing to 10 min.", "r²SCAN+U single point, 2 runs (36 atoms, 48 k-points, spin-polarised): 78 to 79 s each on 16 vCPUs (AMD EPYC).", "UppASD, classical Heisenberg Monte Carlo temperature scan with the model's ground state (4 spins and 26 couplings per cell, supercells of some thousands of spins): 17 s on 16 vCPUs (Intel Xeon).", "Together these used 3.5 vCPU-hours."]}}